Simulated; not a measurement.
{"formula": "Sr2Ir", "space_group": "Fm-3m", "property": "phonon-limited electrical resistivity", "method": {"name": "Harmonic phonons and their coupling to the electrons by linear response in PBEsol, with spin–orbit coupling, and then the Boltzmann equation, whose result our own script scales to the converged plasma energy", "program": "dft", "known_error": "In our tests on 16 heavy metals it gave 0.6 to 1.3 times the measured resistivities, and typically 0.85 times."}, "notes": ["The mesh of phonons stands for a supercell 15 Å wide. The electrons' smearing of 0.4 eV, with which the phonons were calculated, can hide a weak charge-density wave. For the sums over the Fermi surface, the phonons and their coupling were interpolated onto a much denser mesh.", "The wire is a square one along an edge of the cubic cell, whose walls scatter every electron diffusely. Wires in other directions may differ: in our two tests on cubic metals, they gave up to 7% more in NiAl, and about twice as much in ReO₃.", "In our tests on 19 superconductors, which were without spin–orbit coupling, λ in PBEsol missed the value inferred from experiment by a factor of 1.4 on average.", "It's in PBEsol since we don't run r²SCAN's linear response with spin–orbit coupling."], "caution": "Some of these results are doubtful; see the notes after them.", "values": {"resistivity_300K_microohm_cm": 38, "resistivity_rise_300K_percent_per_K": 0.34, "resistivity_77K_microohm_cm": 8.4, "resistivity_of_8nm_wire_along_best_of_three_axes_300K_microohm_cm": 49, "current_weighted_mean_free_path_300K_nm": 4.8, "drude_lifetime_300K_fs": 11, "electronic_thermal_conductivity_by_wiedemann_franz_300K_W_per_m_K": 19, "plasma_energy_eV": 3.4, "root_mean_square_fermi_speed_1e6_m_per_s": 0.35, "states_of_both_spins_at_fermi_level_per_eV_per_atom": 1.08, "electron_phonon_coupling_lambda": 0.39, "transport_electron_phonon_coupling": 0.37, "phonon_energy_below_which_half_of_the_transport_coupling_lies_meV": 7.3, "phonon_energy_below_which_half_of_the_resistivity_at_77K_lies_meV": 7.0}, "structure": {"cell": {"a": 7.212}, "sites": [["Sr", "8c", 0.25, 0.25, 0.25], ["Ir", "4a", 0, 0, 0]], "relaxed_in": "r²SCAN", "starting_structure": "a calculated one from the Materials Project"}, "ground_state": {"method": "r²SCAN", "program": "dft", "energy_above_hull_meV_per_atom": 156, "magnetic_order": "none"}, "notes_on_the_results": {"notes": ["The values aren't for the structure given, but for the one to which it relaxes again in PBEsol without spin–orbit coupling, where its volume is 3.6% smaller.", "The density of states is averaged over much less than 0.1 eV, and a mean over that range differs from it.", "In μΩ cm, the resistivity is 1207 times the transport coupling, λ_tr, over the square of the plasma energy in eV, times 0.99 for how fully 300 K excites the phonons, and times 1.00 for the rest: the current favours the states that scatter least, and the bands change within kT of the Fermi level. The rise with temperature and the value at 77 K are by Ziman's formula, which at 77 K lay 10 to 80% above the full Boltzmann equation in our tests.", "The mean free path isn't scaled to the converged plasma energy, and its convergence with the mesh for the Fermi surface wasn't checked. With an eighth of the points on the mesh for the Fermi surface, the resistivity comes out within 1%, and the wire's differs by under 1%. The full mesh's density of states is within 3% of the converged one. The phonons' own mesh wasn't refined. The phonons were calculated directly at none of the wavevectors that would double the primitive cell, so an instability there could be missed.", "The Fermi level lies on a narrow peak, where the density of states is 32% above its mean over about 0.2 eV either way. The smeared phonons don't feel that peak, and scattering would wash it out, so λ may be too high."]}, "run_times": {"this_property": ["PBEsol single point (3 atoms, 5×5×5 k-mesh): 4 s on 4 vCPUs (AMD EPYC).", "PBEsol relaxation, 2 runs (3 atoms, 4 steps): 7 s (432 k-points) and 10 s (13×13×13 k-mesh) on 4 vCPUs (AMD EPYC).", "PBEsol+SOC DFPT electron–phonon coupling with its ground state, Boltzmann resistivity and Eliashberg equations (3 atoms, 9×9×9 k-mesh, 3×3×3 q-mesh, 24×24×24 fine k- and q-mesh): 3.9 min on 60 vCPUs (Intel Xeon).", "Together these used 4.0 vCPU-hours."]}}